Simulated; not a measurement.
{"formula": "Y2ScIn", "space_group": "Imm2", "property": "optical response and colour of a metal", "method": {"name": "r²SCAN", "program": "dft", "known_error": "In our tests on 21 metals, its reflectance near 633 nm missed the measured one by 4 percentage points in the median, but by 19 to 28 in copper, TiN and AuAl₂, and in an earlier test by 38 in VN."}, "notes": ["The spectrum is that of independent particles, without local fields or spin–orbit coupling. The free electrons' damping isn't calculated, but taken as 0.1 eV. The transitions between bands are smeared by 0.1 eV, and their lifetimes, which would smooth peaks and dips, are left out.", "A reflectance is a flat surface's at normal incidence, and the colour is that of its mirror reflection in daylight. They and ε are means over polarisations. The film is free-standing and has that mean ε, and the sunlight is AM1.5G. The sphere is far smaller than the wavelength, and a value for a range is a mean over photon energy. The dip is the lowest clear local minimum from 390 to 750 nm, and its place is only rough.", "The lowest plasmon is taken as the first energy at which ε₁ rises through zero with an ε₂ under 2, or under 5 if that zero is sharp. The strongest peak of energy loss can lie far higher. Over 8 eV ε₁ often grazes zero, so the plasmon can be many eV wide, and another zero could have counted. Its energy hasn't been tested against measurement."], "structure": {"cell": {"a": 3.797, "b": 5.234, "c": 11.214}, "sites": [["Y", "2a", 0, 0, 0], ["Y", "2b", 0, 0.5, 0.2215], ["Sc", "2a", 0, 0, 0.4447], ["In", "2b", 0, 0.5, 0.7352]], "relaxed_in": "r²SCAN", "starting_structure": "a calculated one from the Alexandria database"}, "values": {"unscreened_plasma_energy_of_free_electrons_eV": 2.94, "least_unscreened_plasma_energy_over_polarisations_eV": 2.51, "polarisation_of_plasmon_and_onset": "along a", "lowest_plasmon_eV": 12.49, "interband_onset_eV": null, "reflectance_percent": {"450 nm": 47, "550 nm": 55, "633 nm": 51, "650 nm": 51}, "permittivity_at_633_nm": {"ε1": 1.1, "ε2": 18}, "dip_in_reflectance": {"wavelength_nm": 440, "reflectance_percent": 46}, "interband_ε2": {"0.5 eV": 55, "0.75 eV": 41, "1 eV": 30, "1.25 eV": 19, "1.5 eV": 18, "2 eV": 18, "3 eV": 11, "5 eV": 6.1}, "colour_CIELAB": {"L*": 78, "a*": -4, "b*": 4, "C*": 6}, "sunlight_absorbed_by_an_opaque_piece_percent": 45, "daylight_through_a_10_nm_film_percent": 26, "width_of_hyperbolic_range_eV": 0.0, "absorption_of_a_small_sphere_in_water_um2_per_um3": {"400 to 700 nm": 19, "700 to 1350 nm": 6.8}, "mean_interband_ε2_from_800_to_2500_nm": 31}, "ground_state": {"method": "r²SCAN", "program": "dft", "energy_above_hull_meV_per_atom": 60, "magnetic_order": "none"}, "notes_on_the_results": {"notes": ["The free electrons' plasma energy is 2.94 eV (3.4 along a, 2.9 along b and 2.5 along c). The plasmon is given for light polarised along a, where the crystal conducts best. That polarisation's ε₁ first rises through zero at 1.36 eV, but with an ε₂ of 17 that is too damped to count as a plasmon. The lowest zero that is sharp, or has little loss, is the plasmon at 12.49 eV.", "Up to 8 eV, the mean ε₂ of the transitions between bands has local peaks of 57 at 0.4 eV and 7.4 at 4.7 eV. For light polarised along a, the ε₂ of the transitions between bands is already over 1 at 0.3 eV, the lowest energy that is looked at, so no onset is given. A clear window, in which it stays under 1 just above the plasmon, is looked for only where the plasmon lies under 5 eV.", "At 633 nm, by axis, ε is 0.78 + 17i along a, 3.2 + 20i along b and −0.64 + 16i along c.", "Between 0.5 and 5 eV, a small sphere of it in water absorbs with its most prominent peak at 4.12 eV, where its cross-section for each volume is 68 μm² per μm³ and ε is −2.9 + 5.0i for the polarisation that absorbs most. By 5 eV that cross-section has risen further, to 84. The sphere's plasmon needs ε₁ near −3.5 and a small ε₂.", "From 4.13 eV to 4.53 eV, ε₁ is negative for one polarisation and positive for another, and that is the widest of several such stretches. But to count as hyperbolic it has to be larger in size than ε₂ in both, and no such range is 0.05 eV wide. Within that stretch it comes nearest at 4.32 eV, where ε is −0.04 + 7.4i along a, −0.70 + 5.2i along b and 0.83 + 6.1i along c.", "The remaining notes are on the crystal's structure and ground state.", "Another structure of this formula, one from Alexandria in space group P2_1/m, lies 17 meV per atom below the crystal."]}, "run_times": {"this_property": ["r²SCAN single point with independent-particle optics (4 atoms, 540 k-points, 270-point k-mesh for the optics, 70 bands, k·p interpolation between the k-points): 1.8 min on 4 vCPUs (Intel Xeon)."]}}